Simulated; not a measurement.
{"formula": "LaAlO3", "space_group": "P-1", "property": "refractive index and optical absorption", "method": {"name": "r²SCAN by independent particles, moved to HSE06's gap, without excitons, local fields, phonons or spin–orbit coupling", "program": "dft", "known_error": "In our tests on 54 crystals with direct gaps over 1.2 eV, it missed the refractive index measured below the gap by 3% on average, while Abbe numbers were about a quarter too high, and absorption near the edge was often only half the measured."}, "notes": ["r²SCAN misplaces the f levels of La, so the transitions from or to them are unreliable.", "The onsets share the error of HSE06's gap. In our tests on 19 crystals other than halides to which it gave over 6 eV, HSE06 missed the measured gap, mostly an edge of absorption, by 0.65 eV on average, and was usually too narrow.", "The remaining notes are on the crystal's structure and ground state.", "The gap in r²SCAN is typically 20 to 30% too narrow, by our tests."], "values": {"refractive_index_at_long_wavelengths": 1.84, "electronic_permittivity": 3.4, "refractive_index_at_589_nm": 1.87, "refractive_index_at_589_nm_by_polarisation": {"at 41° from a": 1.85, "at 38° from b": 1.87, "at 45° from c": 1.89}, "birefringence_at_long_wavelengths": 0.034, "birefringence_at_589_nm": 0.035, "abbe_number": 47, "onset_of_direct_absorption_at_1_per_μm_eV": 6.28, "onset_above_band_gap_eV": 0.26, "onset_of_direct_absorption_at_10_per_μm_eV": 6.56, "direct_absorption_at_589_nm_per_μm": 0, "efficiency_of_an_ideal_solar_cell_0.5_μm_thick_by_direct_absorption_percent": 0.0}, "measured": ["Measured on LaAlO3 (phase not stated): electronic permittivity 4.", "Measured on LaAlO3 (phase not stated): refractive index 4.98 (at 299792 nm, at 1 THz).", "Measured on LaAlO3 (R-3c): refractive index 2 (at 1240 nm, spectroscopic ellipsometry).", "Measured on LaAlO3 (R-3c): refractive index 2 (single crystal, at 611 nm)."], "structure": {"cell": {"a": 6.776, "b": 7.866, "c": 8.026, "alpha": 102.93, "beta": 92.7, "gamma": 93.4}, "sites": [["La", "2i", 0.0789, 0.2505, 0.0258], ["La", "2i", 0.2774, 0.4045, 0.6117], ["La", "2i", 0.3714, 0.9184, 0.6871], ["Al", "2i", 0.1485, 0.9782, 0.2963], ["Al", "2i", 0.1866, 0.6044, 0.3015], ["Al", "2i", 0.4132, 0.7229, 0.0353], ["O", "2i", 0.041, 0.4193, 0.313], ["O", "2i", 0.0404, 0.7831, 0.3356], ["O", "2i", 0.0478, 0.9471, 0.8097], ["O", "2i", 0.2253, 0.5731, 0.0791], ["O", "2i", 0.3083, 0.0918, 0.4631], ["O", "2i", 0.309, 0.926, 0.1225], ["O", "2i", 0.3576, 0.2496, 0.8484], ["O", "2i", 0.3803, 0.6397, 0.4555], ["O", "2i", 0.4307, 0.682, 0.8158]], "relaxed_in": "r²SCAN", "starting_structure": "a calculated one from the Alexandria database"}, "ground_state": {"method": "r²SCAN", "program": "dft", "energy_above_hull_meV_per_atom": 122, "magnetic_order": "none"}, "notes_on_the_results": {"notes": ["Every transition is moved up by 1.06 eV, which makes the least direct gap 6.02 eV, as in HSE06. That is also its band gap.", "The transition across r²SCAN's least direct gap, at Γ, is weak: its Kane energy 2|p|²/m is 0.28 eV, as a mean over polarisations. That is summed over the 2 transitions within about 0.03 eV of the lowest. The first transition at that point whose mean Kane energy is 1 eV or more lies 0.97 eV higher.", "Some polarisation reaches 1 per μm at 6.18 eV, and at 6.38 eV all of them do, a spread of 0.20 eV. The first polarisation lies at 36° from b and the last at 38° from c, 47° apart.", "Up to 13 eV, the mean ε₂, smoothed by 0.1 eV, has a peak of 5.0 at 9.9 eV.", "The remaining notes are on the crystal's structure and ground state.", "The crystal lies 122 meV per atom above another structure of this formula, a measured one (COD 1521190) in space group R-3c."]}, "run_times": {"this_property": ["HSE06 single point with band energies (30 atoms, 18 k-points, bands at 6 k-points): 36 s on 16 vCPUs (Intel Xeon).", "r²SCAN single point with independent-particle optics (30 atoms, 48 k-points, 258 bands, k·p interpolation between the k-points): 1.8 min on 16 vCPUs (Intel Xeon).", "r²SCAN single point with independent-particle optics (30 atoms, 48 k-points, 1 k-point for the optics, 129 empty bands): 32 s on 16 vCPUs (Intel Xeon).", "Together these used 47 vCPU-minutes."]}}